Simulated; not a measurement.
{"material": "amorphous SiO₂/largely crystalline HfO₂ with an oxide layer of 75% W and 25% Sr", "family": "dipole layers between amorphous silica and largely crystalline hafnia", "design": {"dopant": "W", "codopant": "Sr", "share": 25}, "added_cations_1e14_per_cm2": {"Sr": 1.81, "W": 5.44}, "method": "Learned potentials made this structure. NEP89 quenched the two films, and PET-MAD relaxed them, and then, with every mass set to 25 u, melted the middle of the stack at 5000 K, held it at 3200 K for 4.5 ps, cooled it to 1400 K in 9 ps and then to 100 K, and relaxed it. r²SCAN at 500 eV (PAW, Γ point, dipole correction) then relaxed it for up to 12 steps, towards 0.12 eV/Å. Atoms tagged 0 stayed where the potentials put them, and those tagged 2 moved as one body. The undoped stacks' and crystalline oxides' values were calculated beforehand in the DFT code, with the same PAW files. A threshold shift is the vacuum step of a blank, which is the same stack with a layer of HfO₂, less this stack's.", "check_against_measurements": "This method missed its check: for six elements, differences between mean shifts were 0.32 V off, where 0.25 was allowed and predicting no change gives 0.44. That supports a large change's direction, and not its size. The other quantities are unchecked. Measured with Sr alone, in other stacks: the most negative of five caps of unknown dose (Kirsch et al., Applied Physics Letters, 2008), whose shifts were 0.25 to 0.6 V in size (Sivasubramani et al., VLSI Symposium 2007). No measured shift was compared for W.", "limits": "There is no silicon channel, gate metal or fixed charge, and the layer was put at the interface by hand. The potentials have no explicit long-range electrostatics. PET-MAD's energies favour large dipoles more than r²SCAN's do, so it probably exaggerates differences between layers. The slab's free faces can set its gap. The melt's height is fixed by an assumed volume for each oxide, which the added thickness mostly repeats.", "note": "This is one small glass. Its step scatters from glass to glass by 0.6 to 1.2 V, depending on the layer, so only the mean of many is a prediction. A state's shares are as the DFT code divides it among the atoms, and another division would give other shares.", "zero_of_the_shifts": "The blank only adds HfO₂ to HfO₂, which should shift nothing, yet its vacuum step lies 0.26 ± 0.05 V from that of the stack with no layer, for an unknown cause. So the zero of these shifts is unsure by about that much, and those from the blank were mostly more negative than the measured ones.", "threshold_shift_of_all_cells_V": {"mean": -0.501, "standard_error": 0.077, "cells": 128, "mean_from_the_stack_with_no_layer": -0.236}, "r2SCAN": {"vacuum_step_hafnia_less_silica_eV": -1.305, "slab_gap_eV": 2.733, "highest_filled_state_shares": {"Si": 0.0, "O": 0.95, "Hf": 0.05, "W": 0.0, "Sr": 0.0}, "lowest_empty_state_shares": {"Si": 0.0, "O": 0.41, "Hf": 0.01, "W": 0.57, "Sr": 0.0}, "threshold_shift_V": -1.0, "largest_force_left_eV_per_angstrom": 0.117, "dopants": {"Sr": {"effective_coordination_number": 6.34, "oxygen_bond_angstrom": 2.574, "share_of_its_oxygens_on_Si": 0.36, "share_of_its_oxygens_on_Hf": 0.5}, "W": {"effective_coordination_number": 4.48, "oxygen_bond_angstrom": 1.836, "share_of_its_oxygens_on_Si": 0.08, "share_of_its_oxygens_on_Hf": 0.56}}, "Si_O_Si_bridges": 46, "oxygens_on_one_Si": 4, "O_O_bonds": 0}, "structure_from_the_learned_potentials": {"cell_angstrom": [10.5, 10.5, 30.0], "elements": "Si O Si Si Si O O Si O O Si O O O O O Si O Si O O O O Si O Si Si O O O O Si O O O Si Si Si O O O Si Si Si Si O Si O O O O O O Si O O Si O O O O O O O O O Si O O Si O O Hf Hf O O O O Hf O Hf O O O O O O O Hf O O O O Hf Hf O O O Hf Hf O O Hf Hf O O O Hf O O O O O O O Hf Hf O Hf O O O O O O O O Hf O Hf O Hf Hf O O Hf O Hf O Hf O Hf Hf O O O O O O W O O W W W Sr W O O Sr O O O W O O O O O O O O", "tags": "0001010000011000011101010110001101000011101101101010110000110100111010112122212111221112112122221221222122112211222122111122111212112112212211111111111111111111111111111111", "positions_angstrom": [[4.517, 4.554, 6.01], [3.075, 4.313, 6.704], [4.161, 9.939, 6.028], [6.502, 8.626, 11.937], [8.043, 7.101, 6.093], [4.128, 0.812, 10.108], [4.951, 3.144, 5.354], [3.866, 0.668, 8.508], [1.1, 3.578, 8.371], [8.564, 9.489, 8.459], [5.426, 1.963, 6.371], [7.781, 7.864, 12.684], [9.64, 3.608, 12.848], [9.339, 2.092, 8.099], [1.422, 2.11, 6.263], [8.844, 5.83, 5.497], [1.598, 0.598, 6.844], [5.426, 9.364, 12.879], [3.352, 1.452, 11.406], [9.747, 0.322, 10.448], [9.036, 8.365, 6.155], [5.963, 5.798, 9.435], [6.899, 2.22, 6.937], [2.459, 5.647, 11.676], [2.257, 0.732, 8.322], [5.202, 5.982, 10.819], [8.733, 9.578, 10.074], [7.51, 6.721, 7.591], [4.508, 1.939, 7.725], [8.569, 0.456, 6.202], [1.926, 7.139, 11.764], [9.28, 7.52, 12.107], [5.689, 4.797, 7.117], [10.459, 1.105, 12.817], [2.621, 10.382, 5.808], [6.006, 6.187, 7.89], [9.541, 4.578, 6.212], [8.461, 1.982, 6.718], [5.655, 4.906, 11.993], [1.194, 4.708, 11.371], [7.259, 9.607, 10.833], [9.264, 9.726, 6.992], [4.474, 4.077, 12.859], [1.489, 8.423, 12.609], [1.624, 3.633, 6.818], [1.291, 9.644, 11.584], [0.549, 0.562, 11.411], [5.227, 0.574, 5.556], [5.581, 7.475, 11.266], [0.638, 4.596, 5.953], [8.675, 4.647, 18.591], [5.017, 7.252, 7.169], [3.498, 0.546, 12.718], [4.023, 9.814, 13.639], [9.304, 4.631, 7.846], [4.519, 5.859, 5.02], [5.155, 7.275, 5.542], [0.322, 10.137, 7.036], [9.432, 8.222, 10.654], [1.754, 1.597, 11.018], [6.736, 7.377, 5.158], [3.626, 5.701, 10.542], [4.384, 8.617, 5.121], [4.37, 9.854, 7.667], [9.318, 5.9, 11.89], [9.635, 3.688, 10.265], [10.115, 4.472, 11.603], [8.979, 3.137, 5.696], [5.129, 3.788, 14.297], [10.008, 3.449, 8.731], [4.006, 2.873, 11.864], [8.807, 2.538, 15.035], [3.685, 2.913, 23.46], [1.928, 3.927, 16.612], [8.928, 1.502, 22.975], [3.687, 1.541, 24.935], [1.938, 4.031, 23.158], [10.35, 5.243, 20.571], [0.186, 2.916, 23.456], [7.132, 2.466, 21.196], [3.514, 3.703, 19.395], [0.104, 6.464, 17.403], [5.434, 1.502, 22.974], [3.683, 6.801, 24.906], [4.375, 7.628, 16.724], [1.012, 3.625, 14.698], [6.049, 10.26, 20.083], [1.94, 9.288, 23.146], [5.52, 6.635, 20.895], [7.228, 7.978, 21.266], [7.186, 4.362, 24.979], [0.224, 0.108, 21.252], [3.682, 4.359, 24.98], [0.189, 8.171, 23.426], [5.434, 5.509, 24.544], [8.934, 4.028, 23.164], [5.637, 7.734, 19.322], [3.691, 9.597, 24.964], [8.938, 0.246, 24.552], [2.017, 8.434, 20.512], [5.433, 4.029, 23.168], [0.188, 4.361, 24.973], [7.188, 8.168, 23.431], [5.115, 1.276, 20.965], [0.185, 6.801, 24.898], [5.431, 6.756, 22.952], [1.84, 4.652, 18.673], [9.072, 6.637, 20.843], [5.443, 9.286, 23.149], [1.938, 6.761, 22.948], [6.654, 6.214, 17.448], [5.012, 4.936, 19.982], [7.183, 1.543, 24.936], [0.19, 9.599, 24.964], [0.187, 1.542, 24.926], [6.852, 3.812, 19.607], [3.69, 8.168, 23.428], [7.183, 6.801, 24.907], [4.968, 2.896, 16.176], [3.761, 7.764, 21.313], [2.298, 5.831, 15.992], [8.495, 7.385, 18.982], [8.93, 6.757, 22.949], [7.192, 9.598, 24.97], [0.575, 1.061, 15.406], [6.664, 3.377, 17.426], [5.204, 2.471, 19.363], [1.937, 5.509, 24.537], [7.321, 5.4, 20.821], [7.183, 2.915, 23.461], [0.19, 2.625, 21.167], [9.121, 1.148, 20.873], [8.935, 5.509, 24.539], [0.188, 7.91, 21.236], [8.929, 2.301, 19.166], [5.44, 0.247, 24.553], [1.941, 1.505, 22.973], [8.594, 2.883, 17.099], [8.938, 9.286, 23.147], [1.941, 0.247, 24.55], [8.293, 7.499, 16.161], [1.888, 1.094, 20.819], [0.151, 3.718, 19.398], [3.57, 0.092, 21.24], [6.084, 6.481, 14.78], [4.29, 10.168, 15.165], [7.871, 0.891, 16.833], [2.011, 2.226, 19.142], [1.95, 9.984, 19.368], [7.075, 8.951, 19.411], [10.465, 8.026, 13.125], [2.728, 8.756, 13.601], [10.428, 2.25, 14.302], [6.347, 0.245, 16.094], [8.884, 6.226, 17.341], [2.498, 0.344, 17.006], [6.277, 7.444, 16.202], [3.967, 4.128, 17.434], [8.539, 9.995, 19.827], [7.624, 4.713, 13.846], [0.137, 3.228, 17.3], [3.043, 2.425, 15.916], [6.633, 9.122, 15.24], [2.616, 7.23, 17.078], [8.676, 4.864, 16.099], [6.252, 1.567, 14.921], [5.077, 0.981, 17.184], [6.72, 9.152, 17.634], [3.211, 5.096, 13.009], [3.546, 2.742, 21.307], [2.434, 7.276, 18.878], [1.77, 8.583, 16.455]]}, "structure_after_r2SCAN": {"cell_angstrom": [10.5, 10.5, 30.0], "elements": "Si O Si Si Si O O Si O O Si O O O O O Si O Si O O O O Si O Si Si O O O O Si O O O Si Si Si O O O Si Si Si Si O Si O O O O O O Si O O Si O O O O O O O O O Si O O Si O O Hf Hf O O O O Hf O Hf O O O O O O O Hf O O O O Hf Hf O O O Hf Hf O O Hf Hf O O O Hf O O O O O O O Hf Hf O Hf O O O O O O O O Hf O Hf O Hf Hf O O Hf O Hf O Hf O Hf Hf O O O O O O W O O W W W Sr W O O Sr O O O W O O O O O O O O", "tags": "0001010000011000011101010110001101000011101101101010110000110100111010112122212111221112112122221221222122112211222122111122111212112112212211111111111111111111111111111111", "positions_angstrom": [[4.517, 4.554, 6.01], [3.075, 4.313, 6.704], [4.161, 9.939, 6.028], [6.573, 8.556, 11.924], [8.043, 7.101, 6.093], [4.141, 0.79, 10.101], [4.951, 3.144, 5.354], [3.866, 0.668, 8.508], [1.1, 3.578, 8.371], [8.564, 9.489, 8.459], [5.426, 1.963, 6.371], [7.868, 7.831, 12.664], [9.762, 3.45, 12.819], [9.339, 2.092, 8.099], [1.422, 2.11, 6.263], [8.844, 5.83, 5.497], [1.598, 0.598, 6.844], [5.494, 9.364, 12.798], [3.363, 1.419, 11.4], [9.795, 0.236, 10.427], [9.036, 8.365, 6.155], [6.024, 5.773, 9.428], [6.899, 2.22, 6.937], [2.524, 5.573, 11.628], [2.257, 0.732, 8.322], [5.272, 5.896, 10.826], [8.774, 9.501, 10.062], [7.51, 6.721, 7.591], [4.508, 1.939, 7.725], [8.569, 0.456, 6.202], [1.969, 7.06, 11.635], [9.351, 7.452, 12.082], [5.689, 4.797, 7.117], [10.538, 0.892, 12.809], [2.621, 10.382, 5.808], [6.006, 6.187, 7.89], [9.541, 4.578, 6.212], [8.461, 1.982, 6.718], [5.71, 4.796, 11.984], [1.272, 4.61, 11.35], [7.306, 9.528, 10.807], [9.264, 9.726, 6.992], [4.497, 4.017, 12.856], [1.579, 8.359, 12.477], [1.624, 3.633, 6.818], [1.41, 9.568, 11.429], [0.615, 0.466, 11.357], [5.227, 0.574, 5.556], [5.642, 7.373, 11.322], [0.638, 4.596, 5.953], [8.672, 4.463, 18.524], [5.017, 7.252, 7.169], [3.522, 0.512, 12.71], [4.085, 9.747, 13.565], [9.304, 4.631, 7.846], [4.519, 5.859, 5.02], [5.155, 7.275, 5.542], [0.322, 10.137, 7.036], [9.467, 8.12, 10.601], [1.768, 1.569, 11.008], [6.736, 7.377, 5.158], [3.706, 5.599, 10.511], [4.384, 8.617, 5.121], [4.37, 9.854, 7.667], [9.416, 5.819, 11.948], [9.644, 3.683, 10.263], [10.197, 4.389, 11.615], [8.979, 3.137, 5.696], [5.12, 3.656, 14.288], [10.008, 3.449, 8.731], [4.0, 2.842, 11.847], [8.87, 2.339, 14.977], [3.672, 2.664, 23.392], [1.946, 3.719, 16.61], [8.915, 1.253, 22.906], [3.674, 1.292, 24.866], [1.925, 3.782, 23.089], [10.306, 5.016, 20.546], [0.173, 2.667, 23.387], [7.125, 2.227, 21.146], [3.522, 3.502, 19.364], [0.112, 6.241, 17.355], [5.42, 1.253, 22.906], [3.67, 6.551, 24.837], [4.427, 7.458, 16.552], [1.106, 3.413, 14.673], [6.012, 10.044, 19.95], [1.927, 9.038, 23.078], [5.508, 6.43, 20.819], [7.208, 7.78, 21.187], [7.172, 4.112, 24.91], [0.212, -0.114, 21.178], [3.669, 4.109, 24.912], [0.175, 7.922, 23.358], [5.42, 5.26, 24.475], [8.921, 3.779, 23.095], [5.63, 7.516, 19.224], [3.678, 9.348, 24.896], [8.925, -0.003, 24.483], [2.02, 8.237, 20.438], [5.42, 3.78, 23.1], [0.174, 4.112, 24.904], [7.175, 7.918, 23.362], [5.107, 1.037, 20.891], [0.172, 6.552, 24.83], [5.418, 6.507, 22.884], [1.841, 4.46, 18.677], [9.062, 6.436, 20.776], [5.43, 9.036, 23.08], [1.924, 6.511, 22.879], [6.669, 6.027, 17.313], [5.008, 4.728, 19.943], [7.17, 1.294, 24.867], [0.176, 9.349, 24.896], [0.174, 1.293, 24.857], [6.868, 3.586, 19.558], [3.676, 7.919, 23.359], [7.17, 6.552, 24.838], [4.985, 2.702, 16.156], [3.749, 7.523, 21.234], [2.316, 5.61, 15.955], [8.491, 7.19, 18.905], [8.916, 6.508, 22.88], [7.179, 9.349, 24.901], [0.63, 0.869, 15.398], [6.681, 3.18, 17.383], [5.207, 2.265, 19.307], [1.924, 5.26, 24.468], [7.313, 5.201, 20.735], [7.17, 2.666, 23.393], [0.184, 2.398, 21.103], [9.111, 0.93, 20.809], [8.922, 5.26, 24.47], [0.191, 7.68, 21.154], [8.898, 2.123, 19.118], [5.427, -0.002, 24.484], [1.928, 1.255, 22.904], [8.613, 2.691, 17.038], [8.925, 9.037, 23.078], [1.928, -0.002, 24.482], [8.348, 7.327, 16.092], [1.876, 0.879, 20.746], [0.142, 3.522, 19.358], [3.554, -0.15, 21.158], [6.204, 6.312, 14.638], [4.352, 10.041, 15.102], [7.935, 0.687, 16.762], [2.019, 2.019, 19.07], [1.925, 9.782, 19.297], [7.068, 8.73, 19.32], [10.564, 8.009, 13.036], [2.822, 8.664, 13.468], [10.509, 2.051, 14.281], [6.4, 0.076, 16.017], [8.889, 6.032, 17.273], [2.528, 0.127, 16.986], [6.332, 7.267, 16.073], [3.972, 3.941, 17.409], [8.508, 9.795, 19.763], [7.671, 4.397, 13.802], [0.14, 3.038, 17.271], [3.068, 2.211, 15.938], [6.681, 8.959, 15.142], [2.678, 7.052, 16.961], [8.691, 4.663, 16.033], [6.31, 1.439, 14.877], [5.146, 0.796, 17.131], [6.746, 8.958, 17.54], [3.271, 5.081, 12.989], [3.539, 2.5, 21.247], [2.478, 7.125, 18.753], [1.815, 8.378, 16.302]]}, "run_times": ["melt and quench of 2 cells with the learned potential PET-MAD, 64 runs (172 atoms): 2,326 to 5,954 s each on 4 vCPUs (AMD EPYC, Intel Xeon).", "r²SCAN relaxation, 128 runs (172 atoms): 147 to 1,812 s each on 16 vCPUs (AMD EPYC, Intel Xeon).", "HSE06 single point, 4 runs (172 atoms): 486 to 867 s each on 16 vCPUs (AMD EPYC, Intel Xeon)."]}